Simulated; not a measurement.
{"material": "amorphous Sr₀.₉Si₀.₁O₀.₉₄N₀.₁ on monolayer WS₂", "family": "amorphous insulators on monolayer channels", "design": {"channel": "WS2", "host": "Sr", "guest": "Si", "share": 0.1, "nitrogen": 0.1}, "what": "one periodic stack of amorphous Sr₀.₉Si₀.₁O₀.₉₄N₀.₁ and monolayer WS₂, with two interfaces", "formula": "Sr49W12H8N6O56S24Si6", "method": "A stack is periodic, with one perfect trigonal prismatic sheet of 12 formula units between the two faces of a film of the insulator. The film was melted and quenched alone by the learned potential PET-MAD, with every mass set to 25 u, and four hydrogens on each face, which extra anions balance (two H₂O in an oxide). Restraints kept it within 21 Å, the anions apart, and each hydrogen on an anion near its face. That potential, with D3's dispersion, laid the sheet on the film and set the stack's height. Then r²SCAN+rVV10 relaxed its atoms for up to about eight steps at Γ, and r²SCAN at one other k-point lined up the sheet and the film's middle by the potentials at their atoms. The insulator's edges are medians over 5 cells of the glass alone, which PET-MAD quenched and r²SCAN relaxed. They are from PBE0 with 1/ε∞ of exact exchange, in one snapshot of PET-MAD's zero-point and 300 K vibrations. The sheet is cut from the 2H crystal, as r²SCAN+rVV10 relaxes that. Its edges are the free sheet's in HSE06, each moved as spin–orbit coupling moves r²SCAN's. The code is our DFT code, but for the crystal, the spin–orbit shifts and the glass's ε∞, which are VASP's.", "check_against_measurements": {"summary": "This method failed its check, against 20 barriers for holes by photoemission on MoS₂ and WS₂ of one or more layers. A change of insulator was 1.31 eV off (root mean square), where 0.5 was allowed and predicting no change gives 1.28. The values were 1.0 eV off, and the worst, one each of TiO₂ and ZnO, 2.5 eV. Three changes of channel on silica were 0.95 eV off, against 0.57. Six conduction edges by internal photoemission were from 0.4 eV too low to 1.4 eV too high. These figures are from before hydrogen was tethered to the anions in the melt. The channel's gap, which the barrier for electrons subtracts, is unchecked, as are the density, the permittivity and the bonds.", "properties": {}}, "caveats": ["The barriers rest on the dipoles of the film's faces, which the potential and the assumed amount of hydrogen set, and the standard errors leave that out. The potential feels no long-range field, and nothing keeps a film unpolarised. So a stack's barriers are for the film's middle, between faces whose own can differ by 2 eV. An insulator that is grown on a sheet may meet it quite differently, and its screening of the sheet's gap isn't included.", "A stack has a gap if r²SCAN gives it over 0.3 eV at its one k-point. The others are averaged in, and the mean is unsound if they are the majority.", "By our own rule, a cell is partly crystallised if its cations' strongest Bragg peak is over half a perfect crystal's. Glassy ones have 0.15 to 0.4 of it, and some lie between.", "The hybrid's gaps of these glasses can miss those of real films by about 2 eV either way. Silica's is 9.9 eV against a measured 8.9 (Afanas'ev and Stesmans, 2000).", "The quick quench leaves defects in some films, such as molecules of water, or silicon with under four anions."], "this_stack": {"electron_barrier_ev": null, "hole_barrier_ev": null, "r2scan_gap_at_one_k_point_ev": 0.032}, "mean_of_all_stacks": {"electron_barrier_ev": null, "hole_barrier_ev": null, "percent_with_a_gap": 12.5}, "partly_crystallised": false, "strongest_bragg_peak_of_the_cations": 0.22, "closest_pair_across_without_hydrogen": {"atoms": "S–Sr", "angstrom": 3.04}, "hydrogens_on_no_anion": 0, "oxygens_with_two_or_more_hydrogens": 0, "silicons_with_under_four_anions": 0, "quench_ps": 14.1, "structure_from_learned_potential": {"lattice_angstrom": [[10.97, 0.0, 0.0], [-5.485, 9.5, 0.0], [0.0, 0.0, 28.489]], "sites_fractional": [["W", 0.2061, 0.6899, 0.0468], ["S", 0.8702, 0.3553, 0.9917], ["S", 0.871, 0.3574, 0.1009], ["W", 0.3713, 0.0233, 0.0478], ["S", 0.0379, 0.6896, 0.9921], ["S", 0.0377, 0.69, 0.0996], ["W", 0.2066, 0.1904, 0.0474], ["S", 0.8714, 0.8574, 0.9913], ["S", 0.871, 0.8562, 0.1014], ["W", 0.3711, 0.5223, 0.0465], ["S", 0.0409, 0.1909, 0.9938], ["S", 0.0381, 0.1908, 0.1021], ["W", 0.5388, 0.8568, 0.0473], ["S", 0.2053, 0.5236, 0.9919], ["S", 0.2048, 0.5236, 0.1017], ["W", 0.5374, 0.3569, 0.0471], ["S", 0.2063, 0.0239, 0.9922], ["S", 0.2035, 0.0225, 0.1021], ["W", 0.7049, 0.6894, 0.0462], ["S", 0.3716, 0.3558, 0.9914], ["S", 0.3713, 0.3575, 0.1021], ["W", 0.8713, 0.023, 0.0473], ["S", 0.5378, 0.69, 0.9918], ["S", 0.5383, 0.6893, 0.1009], ["W", 0.7041, 0.1898, 0.0474], ["S", 0.3736, 0.8581, 0.9931], ["S", 0.3713, 0.8559, 0.1022], ["W", 0.869, 0.5219, 0.0462], ["S", 0.5372, 0.1893, 0.9933], ["S", 0.5379, 0.1908, 0.1025], ["W", 0.038, 0.8581, 0.0464], ["S", 0.7031, 0.522, 0.9914], ["S", 0.7045, 0.5236, 0.1015], ["W", 0.0381, 0.3576, 0.047], ["S", 0.7046, 0.0238, 0.9927], ["S", 0.7054, 0.0237, 0.1024], ["O", 0.1458, 0.639, 0.2738], ["O", 0.827, 0.8559, 0.6555], ["O", 0.9477, 0.3264, 0.8626], ["Sr", 0.5061, 0.4886, 0.5079], ["Sr", 0.4066, 0.2257, 0.833], ["Sr", 0.3048, 0.5404, 0.2836], ["Sr", 0.3747, 0.1207, 0.3008], ["O", 0.7052, 0.4901, 0.319], ["Sr", 0.1021, 0.7182, 0.5182], ["Sr", 0.1159, 0.6528, 0.7596], ["O", 0.9632, 0.0803, 0.3921], ["O", 0.5101, 0.436, 0.427], ["Sr", 0.7857, 0.2908, 0.7251], ["Sr", 0.4146, 0.1699, 0.4801], ["O", 0.9421, 0.2688, 0.6411], ["Sr", 0.1358, 0.3989, 0.5585], ["O", 0.5562, 0.8765, 0.7737], ["O", 0.0616, 0.7545, 0.6911], ["O", 0.5342, 0.1361, 0.8826], ["Sr", 0.8603, 0.0318, 0.5949], ["Si", 0.8087, 0.7806, 0.507], ["O", 0.8473, 0.8093, 0.3735], ["Sr", 0.5249, 0.3555, 0.7212], ["Sr", 0.0684, 0.8924, 0.8524], ["Sr", 0.741, 0.3315, 0.8458], ["O", 0.8872, 0.424, 0.4205], ["O", 0.5546, 0.2381, 0.2373], ["Sr", 0.4315, 0.0039, 0.7376], ["O", 0.7986, 0.6543, 0.2208], ["O", 0.6776, 0.9117, 0.3883], ["Sr", 0.8104, 0.6751, 0.7104], ["Sr", 0.6027, 0.9312, 0.3035], ["O", 0.1165, 0.1343, 0.5633], ["Sr", 0.7262, 0.2499, 0.6065], ["N", 0.8364, 0.8964, 0.4629], ["N", 0.0829, 0.4358, 0.716], ["Sr", 0.3242, 0.6262, 0.4566], ["O", 0.5593, 0.5976, 0.7177], ["Sr", 0.4682, 0.7213, 0.5844], ["Sr", 0.4334, 0.9616, 0.3948], ["Si", 0.7973, 0.6065, 0.8179], ["Sr", 0.3403, 0.25, 0.6088], ["O", 0.8094, 0.0175, 0.2488], ["O", 0.2941, 0.3039, 0.3011], ["Si", 0.1058, 0.9879, 0.5432], ["Sr", 0.0363, 0.1586, 0.4781], ["Sr", 0.0943, 0.8895, 0.4116], ["O", 0.0352, 0.0916, 0.8408], ["O", 0.3849, 0.7565, 0.6611], ["Sr", 0.0151, 0.6574, 0.2044], ["O", 0.3288, 0.1114, 0.6806], ["O", 0.9347, 0.4073, 0.2102], ["Si", 0.8269, 0.9205, 0.4049], ["O", 0.6764, 0.9143, 0.8747], ["Sr", 0.0325, 0.5567, 0.6464], ["Sr", 0.0851, 0.5512, 0.3715], ["O", 0.3589, 0.8807, 0.309], ["Sr", 0.8119, 0.1933, 0.3913], ["O", 0.2165, 0.9607, 0.5748], ["N", 0.6008, 0.1387, 0.4536], ["O", 0.6222, 0.1489, 0.3363], ["O", 0.5601, 0.3296, 0.5529], ["O", 0.6285, 0.5023, 0.8268], ["Sr", 0.1649, 0.1122, 0.7436], ["Sr", 0.6342, 0.8852, 0.6914], ["Sr", 0.0974, 0.569, 0.8896], ["O", 0.3291, 0.3366, 0.7759], ["Sr", 0.1115, 0.3412, 0.801], ["O", 0.8365, 0.7629, 0.798], ["Sr", 0.7978, 0.3766, 0.4969], ["O", 0.4319, 0.5606, 0.2055], ["O", 0.1465, 0.8808, 0.2599], ["O", 0.1594, 0.012, 0.4891], ["Sr", 0.0363, 0.1611, 0.3032], ["Sr", 0.3345, 0.5173, 0.6822], ["O", 0.3186, 0.104, 0.3899], ["Sr", 0.8037, 0.9684, 0.796], ["Sr", 0.2852, 0.3208, 0.3914], ["O", 0.259, 0.9779, 0.7981], ["N", 0.8943, 0.6151, 0.8671], ["O", 0.8529, 0.5336, 0.7782], ["Si", 0.1918, 0.7935, 0.2955], ["Sr", 0.792, 0.3342, 0.2808], ["O", 0.6543, 0.7424, 0.5318], ["O", 0.2422, 0.3844, 0.4793], ["O", 0.5798, 0.2237, 0.7784], ["Sr", 0.5841, 0.6325, 0.3676], ["O", 0.3735, 0.4751, 0.5983], ["O", 0.2533, 0.612, 0.8239], ["O", 0.2689, 0.6508, 0.5374], ["Sr", 0.7619, 0.5835, 0.5891], ["Sr", 0.6761, 0.7718, 0.2053], ["Sr", 0.8778, 0.7276, 0.3004], ["Sr", 0.4368, 0.8895, 0.8463], ["O", 0.0932, 0.7641, 0.3421], ["Si", 0.0283, 0.2712, 0.6905], ["Sr", 0.5604, 0.4632, 0.2514], ["O", 0.5794, 0.7013, 0.286], ["O", 0.8833, 0.2045, 0.5254], ["O", 0.9791, 0.3224, 0.3266], ["Sr", 0.4878, 0.612, 0.7955], ["O", 0.2269, 0.8297, 0.8959], ["N", 0.9393, 0.8526, 0.5502], ["O", 0.7887, 0.6239, 0.4971], ["O", 0.6112, 0.1047, 0.6772], ["Sr", 0.6658, 0.9967, 0.501], ["O", 0.7595, 0.4556, 0.6643], ["O", 0.1598, 0.2482, 0.6721], ["Sr", 0.6492, 0.3552, 0.3896], ["O", 0.2159, 0.7617, 0.439], ["O", 0.6128, 0.9861, 0.5832], ["Sr", 0.4081, 0.9645, 0.6251], ["Sr", 0.0759, 0.9384, 0.6474], ["O", 0.9357, 0.5132, 0.5684], ["Sr", 0.9056, 0.1242, 0.9005], ["O", 0.329, 0.565, 0.3729], ["N", 0.9338, 0.1512, 0.734], ["H", 0.8356, 0.09, 0.2254], ["H", 0.9036, 0.3584, 0.1808], ["H", 0.3814, 0.5141, 0.1775], ["H", 0.5421, 0.2055, 0.2054], ["H", 0.8525, 0.6281, 0.8974], ["H", 0.2536, 0.868, 0.927], ["H", 0.6589, 0.853, 0.9012], ["H", 0.526, 0.1288, 0.9162]]}, "structure_after_r2scan": {"lattice_angstrom": [[10.97, 0.0, 0.0], [-5.485, 9.5, 0.0], [0.0, 0.0, 28.489]], "sites_fractional": [["W", 0.2501, 0.7103, 0.0465], ["S", 0.9113, 0.3797, 0.9914], ["S", 0.915, 0.3828, 0.1012], ["W", 0.4127, 0.0471, 0.0476], ["S", 0.0796, 0.7191, 0.994], ["S", 0.0817, 0.7205, 0.0988], ["W", 0.2485, 0.2101, 0.047], ["S", 0.9089, 0.8806, 0.9896], ["S", 0.9063, 0.8782, 0.1036], ["W", 0.4143, 0.5509, 0.0463], ["S", 0.0826, 0.2146, 0.9926], ["S", 0.0814, 0.2151, 0.1015], ["W", 0.5816, 0.8802, 0.0472], ["S", 0.2464, 0.5455, 0.9904], ["S", 0.2454, 0.5446, 0.102], ["W", 0.5788, 0.3816, 0.0475], ["S", 0.2523, 0.0505, 0.9904], ["S", 0.2503, 0.0501, 0.1038], ["W", 0.7461, 0.7138, 0.0463], ["S", 0.4133, 0.381, 0.9919], ["S", 0.4124, 0.382, 0.1019], ["W", 0.9118, 0.0426, 0.0473], ["S", 0.5822, 0.7163, 0.9907], ["S", 0.582, 0.7146, 0.102], ["W", 0.7481, 0.2158, 0.0477], ["S", 0.4162, 0.8822, 0.9926], ["S", 0.4134, 0.8796, 0.1019], ["W", 0.9109, 0.545, 0.0465], ["S", 0.5803, 0.2154, 0.9935], ["S", 0.5797, 0.215, 0.1028], ["W", 0.0792, 0.8958, 0.0468], ["S", 0.7454, 0.5462, 0.9919], ["S", 0.747, 0.548, 0.1019], ["W", 0.0796, 0.3816, 0.0464], ["S", 0.7459, 0.0472, 0.9927], ["S", 0.747, 0.0466, 0.1027], ["O", 0.1196, 0.6157, 0.2741], ["O", 0.8367, 0.8823, 0.6663], ["O", 0.9524, 0.3345, 0.8633], ["Sr", 0.4881, 0.4764, 0.5084], ["Sr", 0.4092, 0.235, 0.83], ["Sr", 0.2917, 0.5314, 0.2851], ["Sr", 0.3528, 0.1006, 0.301], ["O", 0.6808, 0.4702, 0.3193], ["Sr", 0.082, 0.7058, 0.5178], ["Sr", 0.1186, 0.6622, 0.758], ["O", 0.9441, 0.0641, 0.3928], ["O", 0.4893, 0.4144, 0.4287], ["Sr", 0.7797, 0.2941, 0.7223], ["Sr", 0.3908, 0.1556, 0.4789], ["O", 0.936, 0.2677, 0.6398], ["Sr", 0.116, 0.3847, 0.5583], ["O", 0.5533, 0.8759, 0.7735], ["O", 0.0543, 0.7511, 0.6898], ["O", 0.5302, 0.1443, 0.8806], ["Sr", 0.8483, 0.0219, 0.5964], ["Si", 0.793, 0.7689, 0.5089], ["O", 0.8265, 0.7917, 0.3751], ["Sr", 0.5192, 0.3569, 0.7173], ["Sr", 0.0692, 0.8972, 0.8515], ["Sr", 0.7432, 0.336, 0.844], ["O", 0.8636, 0.4071, 0.419], ["O", 0.5299, 0.2193, 0.2382], ["Sr", 0.4309, 0.0091, 0.7376], ["O", 0.7795, 0.6352, 0.2214], ["O", 0.6575, 0.8962, 0.39], ["Sr", 0.8077, 0.6773, 0.7109], ["Sr", 0.5836, 0.9137, 0.3056], ["O", 0.1027, 0.124, 0.5637], ["Sr", 0.7177, 0.2405, 0.604], ["N", 0.8158, 0.8834, 0.4647], ["N", 0.077, 0.4342, 0.7152], ["Sr", 0.3011, 0.6083, 0.4564], ["O", 0.5563, 0.6036, 0.7146], ["Sr", 0.4475, 0.7102, 0.5835], ["Sr", 0.4084, 0.9394, 0.3947], ["Si", 0.7981, 0.6112, 0.8179], ["Sr", 0.3289, 0.2418, 0.6072], ["O", 0.7902, 0.0078, 0.2509], ["O", 0.2773, 0.2914, 0.3019], ["Si", 0.0894, 0.9753, 0.5443], ["Sr", 0.0179, 0.1423, 0.4786], ["Sr", 0.0721, 0.8723, 0.4116], ["O", 0.0405, 0.1, 0.8383], ["O", 0.3668, 0.7461, 0.6613], ["Sr", 0.9905, 0.633, 0.2036], ["O", 0.3251, 0.1127, 0.6813], ["O", 0.8975, 0.3798, 0.2092], ["Si", 0.8072, 0.9045, 0.4063], ["O", 0.6877, 0.9405, 0.8738], ["Sr", 0.0256, 0.5561, 0.6443], ["Sr", 0.0627, 0.535, 0.371], ["O", 0.3376, 0.8576, 0.3077], ["Sr", 0.7921, 0.1764, 0.3916], ["O", 0.2037, 0.9515, 0.5752], ["N", 0.5801, 0.1221, 0.454], ["O", 0.5977, 0.129, 0.3375], ["O", 0.5451, 0.3174, 0.5528], ["O", 0.6285, 0.5053, 0.8252], ["Sr", 0.161, 0.1141, 0.7444], ["Sr", 0.6178, 0.8748, 0.6909], ["Sr", 0.0997, 0.5781, 0.8885], ["O", 0.328, 0.344, 0.7728], ["Sr", 0.1145, 0.3495, 0.801], ["O", 0.8347, 0.7672, 0.7979], ["Sr", 0.7792, 0.3658, 0.4959], ["O", 0.4212, 0.5606, 0.2063], ["O", 0.1259, 0.8592, 0.2577], ["O", 0.1387, 0.9944, 0.4896], ["Sr", 0.0174, 0.1475, 0.3035], ["Sr", 0.3281, 0.5121, 0.6814], ["O", 0.3015, 0.0883, 0.3909], ["Sr", 0.8022, 0.9726, 0.795], ["Sr", 0.266, 0.3052, 0.3914], ["O", 0.2558, 0.9824, 0.7962], ["N", 0.8934, 0.6204, 0.8674], ["O", 0.8576, 0.5412, 0.7786], ["Si", 0.1698, 0.7732, 0.2943], ["Sr", 0.7665, 0.3134, 0.2817], ["O", 0.6386, 0.7276, 0.5344], ["O", 0.2241, 0.3687, 0.4801], ["O", 0.5784, 0.2302, 0.7761], ["Sr", 0.5672, 0.6143, 0.3693], ["O", 0.3615, 0.4665, 0.598], ["O", 0.2538, 0.6175, 0.823], ["O", 0.2474, 0.6353, 0.5373], ["Sr", 0.7413, 0.5627, 0.5881], ["Sr", 0.667, 0.7633, 0.2094], ["Sr", 0.8555, 0.7079, 0.3016], ["Sr", 0.44, 0.8973, 0.8458], ["O", 0.0757, 0.7514, 0.3416], ["Si", 0.0232, 0.2714, 0.6882], ["Sr", 0.5381, 0.4459, 0.2515], ["O", 0.5697, 0.6874, 0.2884], ["O", 0.8641, 0.1916, 0.526], ["O", 0.9546, 0.3043, 0.3275], ["Sr", 0.4867, 0.6141, 0.7933], ["O", 0.231, 0.8376, 0.8957], ["N", 0.9221, 0.8424, 0.553], ["O", 0.7779, 0.6147, 0.4977], ["O", 0.6058, 0.1008, 0.6764], ["Sr", 0.6505, 0.9804, 0.5018], ["O", 0.751, 0.4545, 0.6644], ["O", 0.1495, 0.2415, 0.6712], ["Sr", 0.6239, 0.3327, 0.3889], ["O", 0.1927, 0.7434, 0.4387], ["O", 0.5995, 0.9735, 0.5842], ["Sr", 0.3976, 0.9595, 0.6255], ["Sr", 0.0732, 0.9415, 0.6488], ["O", 0.9171, 0.4968, 0.5681], ["Sr", 0.9212, 0.1364, 0.9005], ["O", 0.3108, 0.5496, 0.3735], ["N", 0.9333, 0.1703, 0.7358], ["H", 0.8146, 0.0839, 0.229], ["H", 0.8621, 0.3266, 0.1808], ["H", 0.3653, 0.52, 0.1786], ["H", 0.516, 0.1835, 0.2066], ["H", 0.8532, 0.6363, 0.8977], ["H", 0.2594, 0.8821, 0.9258], ["H", 0.665, 0.8759, 0.8996], ["H", 0.5233, 0.1353, 0.9142]]}, "definitions": "The barrier for holes is the channel's valence edge less the insulator's, and that for electrons is the insulator's conduction edge less the channel's. By our own rule, the glass's valence edge passes over one filled level for every 20 anions, which in oxides usually puts it 0.2 to 0.7 eV under the highest, and with nitrogen can put it further. Its conduction edge passes over up to as many empty levels that are spread over fewer than ten atoms.", "notes_on_the_results": {"why_null": "Most of this design's stacks have no gap, so charge can cross their interfaces and pin the line-up. The mean barriers are left null, as are those of each stack with no gap."}, "run_times": ["r²SCAN and HSE06 on the channel in our DFT code, 2 runs (3 to 12 atoms): 22 to 28 s each on 16 vCPUs (AMD EPYC, Intel Xeon).", "melt, quench and vibrations of the glass with PET-MAD, 6 runs (102 atoms): 2,215 to 2,663 s each on 4 vCPUs (AMD EPYC).", "r²SCAN relaxation of the glass in our DFT code, 5 runs (102 atoms): 178 to 888 s each on 16 vCPUs (AMD EPYC, Intel Xeon).", "levels of the glass in our DFT code, once with HSE06 and twice with dielectric-dependent PBE0, 5 runs (102 atoms): 378 to 586 s each on 16 vCPUs (AMD EPYC, Intel Xeon).", "r²SCAN relaxation of the glass in our DFT code, with no result: 641 s on 16 vCPUs (AMD EPYC).", "melt and quench of the film with PET-MAD, 16 runs (125 atoms): 1,751 to 2,594 s each on 4 vCPUs (AMD EPYC).", "relaxation of the sheet on the film with PET-MAD and D3, 16 runs (161 atoms): 197 to 983 s each on 4 vCPUs (AMD EPYC, Intel Xeon).", "r²SCAN+rVV10 relaxation of the stack in our DFT code, 16 runs (161 atoms): 87 to 239 s each on 16 vCPUs (AMD EPYC, Intel Xeon)."]}